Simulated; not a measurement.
{"formula": "Cs3PaSe4", "space_group": "Cmmm", "property": "refractive index and optical absorption", "method": {"name": "r²SCAN+rVV10 by independent particles, moved to HSE06's gap, without excitons, local fields, phonons or spin–orbit coupling", "program": "dft", "known_error": "In our tests on 54 crystals with direct gaps over 1.2 eV, it missed the refractive index measured below the gap by 3% on average, while Abbe numbers were about a quarter too high, and absorption near the edge was often only half the measured."}, "notes": ["If p, d or f levels of Pa form a band edge, spin–orbit coupling mixes them, which can brighten a weak or forbidden transition, though not one that parity forbids, and can shrink the spread between polarisations. r²SCAN+rVV10 misplaces the f levels of Pa, so the transitions from or to them are unreliable.", "The onsets share the error of HSE06's gap. In our three tests on gaps that end in an empty f level, HSE06 without spin–orbit coupling lay 0 to 1.1 eV above the measured optical gap.", "Coordinates of k are in the reciprocal axes of the conventional cell.", "The remaining notes are on the crystal's structure and ground state.", "Few compounds of Pa have been made, so a missing competing phase is likelier than usual.", "The gap in r²SCAN+rVV10 is typically 20 to 30% too narrow, by our tests.", "With spin–orbit coupling a gap in r²SCAN+rVV10 is usually too narrow, so it needn't be nearer the real one than the gap without."], "caution": "Some of these results are doubtful; see the notes after them.", "structure": {"cell": {"a": 10.019, "b": 13.974, "c": 4.422}, "sites": [["Cs", "2a", 0, 0, 0], ["Cs", "4f", 0.25, 0.25, 0.5], ["Pa", "2b", 0.5, 0, 0], ["Se", "4h", 0.3116, 0, 0.5], ["Se", "4i", 0, 0.3092, 0]], "relaxed_in": "r²SCAN+rVV10", "starting_structure": "a calculated one from the Alexandria database"}, "values": {"refractive_index_at_long_wavelengths": 2.17, "electronic_permittivity": 4.7, "refractive_index_at_589_nm": 2.35, "refractive_index_at_589_nm_by_polarisation": {"along a": 2.18, "along b": 2.45, "along c": 2.42}, "birefringence_at_long_wavelengths": 0.19, "birefringence_at_589_nm": 0.267, "abbe_number": null, "onset_of_direct_absorption_at_1_per_μm_eV": 2.48, "onset_above_band_gap_eV": 0.28, "onset_of_direct_absorption_at_10_per_μm_eV": 2.89, "direct_absorption_at_589_nm_per_μm": 0, "efficiency_of_an_ideal_solar_cell_0.5_μm_thick_by_direct_absorption_percent": 11.4}, "ground_state": {"method": "r²SCAN+rVV10", "program": "dft", "energy_above_hull_meV_per_atom": 0, "magnetic_order": "none"}, "notes_on_the_results": {"notes": ["Every transition is moved up by 0.89 eV, which makes the least direct gap 2.28 eV, as in HSE06. The band gap in HSE06 is 2.19 eV, and without phonons nothing is absorbed between the two.", "The transition across r²SCAN+rVV10's least direct gap, at the zone-boundary point k = (0, 0, 0.5), is forbidden or nearly so: its Kane energy 2|p|²/m is under 0.01 eV. The first transition at that point whose mean Kane energy is 1 eV or more lies 2.72 eV higher.", "Some polarisation reaches 1 per μm at 2.45 eV, and at 2.78 eV all of them do, a spread of 0.33 eV. By axis, it is first reached at 2.78 eV along a, 2.62 eV along b and 2.45 eV along c.", "Up to 9 eV, the mean ε₂, smoothed by 0.1 eV, has peaks of 3.7 at 3.7 eV, 5.9 at 5.3 eV and 4.2 at 7.8 eV.", "The mean index rises by 0.2753 from 656 to 486 nm, for an Abbe number of 4.9, which doesn't count, since the crystal absorbs at or near those wavelengths.", "Sunlight (AM1.5G) offers 10.7 mA/cm² above the band gap of 2.19 eV, of which a film 500 nm thick on a mirror, with no reflection at its front, absorbs 6.6 by direct transitions. With only the radiative loss of a perfect absorber with that gap, a film's efficiency would be 11.4%.", "Spin–orbit coupling, which is left out, narrows the least direct gap by 0.24 eV, and may move the onsets by as much. The absorption at 589 nm could then be much stronger."]}, "run_times": {"this_property": ["HSE06 single point with band energies (8 atoms, 54 k-points, bands at 4 k-points): 2.5 min on 16 vCPUs (Intel Xeon).", "r²SCAN+rVV10 single point with independent-particle optics (8 atoms, 72 k-points, 36-point k-mesh for the optics, 117 bands, k·p interpolation between the k-points): 70 s on 4 vCPUs (Intel Xeon).", "r²SCAN+rVV10 single point with independent-particle optics (8 atoms, 72 k-points, 1 k-point for the optics, 27 empty bands): 32 s on 4 vCPUs (Intel Xeon).", "Together these used 47 vCPU-minutes."]}}